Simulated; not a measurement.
{"formula": "Ag2CuPtO4", "space_group": "P2/m", "property": "orbital make-up of the electronic states", "method": {"name": "r²SCAN+U (U = 3 eV on Cu), with Löwdin's projections of the states", "program": "our DFT code", "known_error": "In our tests on eleven compounds of Cr to Ni, VASP's U, which acts on other orbitals than our DFT code's, gave the d states 1 to 9 points more of the valence edge, in one made the lowest empty state another band's, and moved the d states' centre up by up to 0.4 eV and the anion's p down by up to 0.6 in the five where those were compared, while another choice of orbitals often changes a share by 10 to 60% of itself."}, "notes": ["Our DFT code projects the states on free atoms' orbitals, made orthogonal by Löwdin's method, and our own script averages over energy, so counts and shares are approximate.", "A shell's centre is the mean energy of the middle 80% of its filled states, over all its element's atoms, and its marks are the means around their 10% and 90% points. Its count includes its share of the bonds, so a formally empty shell has one too.", "What a shell has below the lowest energy that is counted, as in the 2s bands of N, O and F, is left out, so its count can be short.", "Energies are from the valence-band top, and states are counted down to −12 eV. A shell may have gaps between its marks, so its centre is a mean and needn't be a level. Weight in a distant band can pull a mark far out, and the centre too.", "The U lowers the filled states of the shell that it acts on and raises the empty ones, so these figures depend on its size.", "The shares of the highest filled and the lowest empty state are means over any states that are degenerate with them. Those within 0.3 eV can differ, since a flatter band nearby can outweigh that state.", "These states are calculated without spin–orbit coupling, which would split Pt 5d.", "The remaining notes are on the crystal's structure and ground state.", "In our tests on ten oxides and oxychlorides of divalent Cu, the gap in r²SCAN with a U missed measured ones by 0.4 eV on average, and was from 1.0 too narrow to 0.4 too wide.", "r²SCAN+U can choose the wrong magnetic order, or give one to a crystal that really has none.", "Where Cu is beyond divalent, the gap and the moments can be false: r²SCAN with a U gave both to LaCuO₃, whose films are paramagnetic metals (Wang et al., arXiv:2504.07369, 2025)."], "caution": "Some of these results are doubtful; see the notes after them.", "structure": {"cell": {"a": 6.351, "b": 3.001, "c": 6.287, "beta": 118.78}, "sites": [["Ag", "1a", 0, 0, 0], ["Ag", "1d", 0.5, 0, 0], ["Cu", "1c", 0, 0, 0.5], ["Pt", "1h", 0.5, 0.5, 0.5], ["O", "2m", 0.3623, 0, 0.2605], ["O", "2n", 0.2186, 0.5, 0.5628]], "relaxed_in": "r²SCAN+U (U = 3 eV on Cu)", "starting_structure": "a calculated one, made by putting other elements into a structure from the Materials Project or the Crystallography Open Database and relaxing it with the learned potential PET-OMat"}, "values": {"filled_shells": {"Ag 4d": {"electrons_per_atom": 9.8, "centre_eV": -3.49, "lower_mark_eV": -5.2, "upper_mark_eV": -2.0}, "Cu 3d": {"electrons_per_atom": 9.2, "centre_eV": -4.01, "lower_mark_eV": -6.0, "upper_mark_eV": -2.2}, "Pt 5d": {"electrons_per_atom": 7.6, "centre_eV": -4.38, "lower_mark_eV": -7.9, "upper_mark_eV": -1.2}, "O 2p": {"electrons_per_atom": 5.0, "centre_eV": -4.43, "lower_mark_eV": -7.6, "upper_mark_eV": -1.2}}, "shares_within_0.3_eV_of_the_valence_band_top_percent": {"O 2p": 56, "Pt 5d": 16, "Ag 4d": 14, "Cu 3d": 10, "the rest": 5}, "shares_within_0.3_eV_of_the_conduction_band_bottom_percent": {"Pt 5d": 23, "O 2p": 20, "Cu 3d": 8, "Ag 4d": 6, "the rest": 43}, "shares_of_the_highest_filled_state_percent": {"O 2p": 41, "Ag 4d": 35, "Pt 5d": 17, "the rest": 7}, "shares_of_the_lowest_empty_state_percent": {"Ag 4d": 15, "O 2p": 9, "Pt 5d": 7, "Cu 3d": 3, "the rest": 66}}, "ground_state": {"method": "r²SCAN+U", "program": "our DFT code", "energy_above_hull_meV_per_atom": 0, "magnetic_order": "antiferromagnetic"}, "notes_on_the_results": {"notes": ["The rest of the states lies in shells that aren't named, such as most elements' outer s, or in no orbital, as between the atoms. At the conduction-band bottom it is so large that the named shells are a poor description. Most metals' empty p shells aren't projected on, so their neighbours' counts and shares take in part of that weight.", "The remaining notes are on the crystal's structure and ground state.", "The electrons with a U may settle in several states, and this is the lowest that a search found in this cell."]}, "run_times": {"this_property": ["Our DFT code, r²SCAN+U single point with density of states (16 atoms, 6×6×6 k-mesh, 1,210-point k-mesh for the density of states, spin-polarised): 1.8 min on 16 vCPUs (AMD EPYC)."]}}